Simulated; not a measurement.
{"formula": "BiMnO4", "space_group": "Cmcm", "property": "band gap", "method": {"name": "HSE06, without phonons or spin–orbit coupling, but for the values that name the coupling", "program": "dft", "known_error": "In our tests on 44 magnetic insulators of 3d metals, HSE06 missed the measured gap, mostly an edge of absorption, by 0.7 eV on average, and was usually too wide."}, "notes": ["HSE06's band edges were sought on its k-mesh, at points where the ground state's bands lie at or near their edges, and where its own levels pointed to a narrower gap. So a place that symmetry doesn't fix is usually taken from those bands, and is only rough.", "That is with the moments along c, and is only an estimate, since a magnet's band edges may be other states in the two methods.", "Coordinates of k are in the reciprocal axes of the conventional cell.", "The remaining notes are on the crystal's structure and ground state.", "r²SCAN+U can choose the wrong magnetic order, or give one to a crystal that really has none."], "caution": "The crystal's structure or ground state is in some doubt; see the notes after the results.", "values": {"band_gap_eV": 2.29, "gap_type": "indirect", "valence_top_at": "zone-boundary point k = (1, 0, 0.5)", "conduction_bottom_at": "Γ", "least_direct_gap_eV": 2.49, "least_direct_gap_at": "near k = (0.94, 0, 0.5)", "band_gap_with_spin_orbit_eV": 2.11, "sizes_of_the_largest_moments_within_atomic_spheres_μB": {"Mn": 1.58}}, "structure": {"cell": {"a": 7.206, "b": 6.623, "c": 7.297}, "sites": [["Bi", "4c", 0, 0.1078, 0.25], ["Mn", "4c", 0, 0.6433, 0.25], ["O", "8f", 0, 0.1823, 0.5758], ["O", "8g", 0.1885, 0.4975, 0.25]], "relaxed_in": "r²SCAN+U (U = 1.7 eV on Mn)", "starting_structure": "a calculated one from the Open Quantum Materials Database"}, "ground_state": {"method": "r²SCAN+U", "program": "dft", "energy_above_hull_meV_per_atom": 186, "band_gap_eV": 1.39, "band_gap_with_spin_orbit_eV": 1.22, "magnetic_order": "antiferromagnetic"}, "notes_on_the_results": {"notes": ["The gap with spin–orbit coupling is HSE06's, less the 0.18 eV that the coupling takes from the gap in r²SCAN+U on this structure.", "The remaining notes are on the crystal's structure and ground state.", "Another structure of this formula, one built by analogy with a form of BiVO₄, in space group I4_1/amd, lies 13 meV per atom below the crystal."]}, "run_times": {"this_property": ["HSE06 single point with band energies (12 atoms, 63 k-points, bands at 9 k-points, spin-polarised): 40 s on 16 vCPUs (Intel Xeon)."]}}